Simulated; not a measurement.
{"material": "amorphous SiO₂/largely crystalline HfO₂ with an oxide layer of 75% Ca and 25% Nb", "family": "dipole layers between amorphous silica and largely crystalline hafnia", "design": {"dopant": "Nb", "codopant": "Ca", "share": 75}, "added_cations_1e14_per_cm2": {"Ca": 5.44, "Nb": 1.81}, "method": "Learned potentials made this structure. NEP89 quenched the two films, and PET-MAD relaxed them, and then, with every mass set to 25 u, melted the middle of the stack at 5000 K, held it at 3200 K for 4.5 ps, cooled it to 1400 K in 9 ps and then to 100 K, and relaxed it. r²SCAN at 500 eV (PAW, Γ point, dipole correction) then relaxed it for up to 12 steps, towards 0.12 eV/Å. Atoms tagged 0 stayed where the potentials put them, and those tagged 2 moved as one body. The undoped stacks' and crystalline oxides' values were calculated beforehand in the DFT code, with the same PAW files. A threshold shift is the vacuum step of a blank, which is the same stack with a layer of HfO₂, less this stack's.", "check_against_measurements": "This method missed its check: for six elements, differences between mean shifts were 0.32 V off, where 0.25 was allowed and predicting no change gives 0.44. That supports a large change's direction, and not its size. The other quantities are unchecked. No measured shift was compared for Ca. No measured shift was compared for Nb.", "limits": "There is no silicon channel, gate metal or fixed charge, and the layer was put at the interface by hand. The potentials have no explicit long-range electrostatics. PET-MAD's energies favour large dipoles more than r²SCAN's do, so it probably exaggerates differences between layers. The slab's free faces can set its gap. The melt's height is fixed by an assumed volume for each oxide, which the added thickness mostly repeats.", "note": "This is one small glass. Its step scatters from glass to glass by 0.6 to 1.2 V, depending on the layer, so only the mean of many is a prediction. A state's shares are as the DFT code divides it among the atoms, and another division would give other shares.", "zero_of_the_shifts": "The blank only adds HfO₂ to HfO₂, which should shift nothing, yet its vacuum step lies 0.26 ± 0.05 V from that of the stack with no layer, for an unknown cause. So the zero of these shifts is unsure by about that much, and those from the blank were mostly more negative than the measured ones.", "threshold_shift_of_all_cells_V": {"mean": -0.777, "standard_error": 0.077, "cells": 128, "mean_from_the_stack_with_no_layer": -0.513}, "r2SCAN": {"vacuum_step_hafnia_less_silica_eV": 0.13, "slab_gap_eV": 2.988, "highest_filled_state_shares": {"O": 0.94, "Si": 0.0, "Hf": 0.04, "Ca": 0.01, "Nb": 0.0}, "lowest_empty_state_shares": {"O": 0.33, "Si": 0.02, "Hf": 0.02, "Ca": 0.01, "Nb": 0.62}, "threshold_shift_V": -1.679, "largest_force_left_eV_per_angstrom": 0.103, "dopants": {"Ca": {"effective_coordination_number": 4.47, "oxygen_bond_angstrom": 2.315, "share_of_its_oxygens_on_Si": 0.64, "share_of_its_oxygens_on_Hf": 0.41}, "Nb": {"effective_coordination_number": 4.49, "oxygen_bond_angstrom": 1.893, "share_of_its_oxygens_on_Si": 0.3, "share_of_its_oxygens_on_Hf": 0.6}}, "Si_O_Si_bridges": 41, "oxygens_on_one_Si": 14, "O_O_bonds": 0}, "structure_from_the_learned_potentials": {"cell_angstrom": [10.5, 10.5, 29.0], "elements": "O O Si O O O O O O O Si O O O Si Si O O Si Si O O Si Si O O Si O Si Si O Si Si Si Si Si O Si Si O Si O Si O O O O O Si O O O O O O Si O O O O O O O Si O O Si O O O O O Hf O O Hf O O O O O Hf Hf Hf O Hf O O O O Hf O O O Hf O O Hf Hf O O O O O O O Hf O O O Hf Hf Hf O O O O O O O O Hf O O O Hf Hf Hf O Hf O Hf O O Hf O O O O Hf Hf Hf O O Ca Nb Nb O O O O O O O O Ca Ca O Ca O O Ca Ca", "tags": "0101110100101101000010010111110001110000000001010000111101111101111110002112122122111122222122111122112112122111211221212211211212222112112212211111111111111111111", "positions_angstrom": [[8.918, 8.432, 8.486], [1.247, 9.433, 13.704], [9.775, 1.052, 7.253], [7.899, 10.242, 10.178], [9.564, 8.499, 11.114], [5.562, 0.775, 11.151], [4.837, 8.443, 8.084], [9.832, 8.073, 15.503], [6.283, 1.078, 8.7], [0.777, 1.049, 6.665], [6.285, 7.984, 12.032], [5.702, 6.305, 5.656], [0.7, 0.347, 11.115], [4.766, 6.576, 10.032], [7.134, 6.383, 6.528], [9.254, 2.144, 14.617], [3.78, 4.45, 5.401], [2.109, 9.531, 5.54], [1.842, 8.138, 6.382], [5.511, 2.351, 8.055], [7.136, 8.635, 13.206], [2.535, 3.349, 7.355], [4.111, 5.93, 6.052], [8.816, 3.446, 10.548], [6.579, 3.515, 7.832], [9.877, 0.998, 13.593], [0.477, 1.486, 9.996], [3.451, 5.372, 11.962], [8.924, 8.982, 16.569], [8.389, 8.688, 10.066], [4.159, 5.885, 7.676], [8.142, 3.76, 7.554], [2.794, 3.078, 8.924], [10.059, 4.696, 12.966], [2.044, 5.277, 11.149], [10.061, 6.423, 15.395], [8.94, 2.442, 6.953], [2.239, 0.499, 6.238], [9.228, 8.556, 6.896], [8.087, 7.658, 6.126], [5.133, 6.892, 8.519], [8.111, 5.044, 6.529], [3.501, 2.99, 6.09], [4.367, 2.756, 9.123], [4.866, 2.257, 6.58], [10.272, 2.754, 10.664], [2.849, 6.98, 5.733], [5.731, 4.26, 11.103], [3.508, 9.333, 8.414], [3.264, 0.193, 7.52], [6.653, 6.576, 8.07], [2.259, 8.384, 7.951], [7.062, 7.896, 10.57], [1.522, 6.647, 10.607], [0.984, 4.631, 12.234], [4.271, 10.227, 11.34], [0.204, 7.961, 6.438], [2.299, 4.247, 9.889], [7.662, 2.263, 10.746], [5.765, 6.517, 12.432], [4.91, 8.879, 11.881], [10.069, 3.55, 14.158], [8.663, 4.085, 9.065], [6.88, 0.935, 10.179], [3.43, 9.761, 9.963], [8.83, 4.398, 11.876], [4.949, 5.593, 11.354], [1.906, 1.785, 9.347], [9.841, 6.108, 13.765], [9.102, 10.183, 6.644], [2.8, 1.732, 5.308], [9.939, 0.973, 8.873], [10.445, 7.802, 23.266], [5.184, 10.089, 20.092], [8.701, 2.409, 19.717], [6.944, 2.554, 23.268], [3.179, 5.019, 17.624], [1.697, 3.847, 23.64], [3.444, 1.079, 21.878], [8.56, 7.644, 19.81], [10.443, 9.053, 21.682], [3.445, 2.553, 23.266], [5.115, 1.095, 18.7], [10.367, 8.734, 19.588], [10.424, 7.299, 18.118], [6.268, 2.928, 15.871], [8.695, 1.408, 23.692], [3.444, 6.33, 21.88], [6.946, 6.329, 21.88], [8.693, 9.097, 23.64], [8.695, 5.216, 22.167], [8.8, 10.216, 19.97], [10.446, 6.331, 21.876], [1.694, 1.406, 23.69], [3.633, 1.209, 15.23], [8.822, 4.953, 19.981], [1.504, 10.194, 19.87], [10.452, 3.644, 19.65], [3.445, 7.803, 23.267], [5.194, 1.407, 23.692], [3.155, 2.094, 19.183], [0.31, 1.919, 18.589], [10.444, 1.08, 21.88], [7.814, 8.076, 17.414], [3.184, 0.438, 12.252], [5.195, 6.657, 23.692], [8.681, 6.2, 18.216], [6.944, 9.052, 21.683], [10.444, 3.804, 21.686], [4.972, 2.381, 14.345], [6.992, 8.919, 19.483], [8.779, 1.155, 18.114], [6.946, 7.802, 23.267], [1.712, 7.635, 19.88], [1.08, 6.063, 15.84], [5.19, 3.847, 23.641], [8.691, 3.849, 23.642], [4.864, 7.233, 15.873], [6.945, 1.08, 21.88], [5.533, 2.64, 19.78], [8.697, 6.656, 23.692], [5.194, 10.466, 22.167], [6.923, 0.1, 18.263], [1.991, 1.873, 14.113], [3.444, 3.803, 21.682], [4.865, 6.09, 17.415], [7.129, 3.658, 19.461], [1.693, 10.467, 22.165], [6.723, 5.412, 18.494], [5.194, 5.217, 22.168], [5.194, 9.097, 23.64], [8.693, 10.468, 22.167], [6.944, 3.802, 21.684], [5.629, 4.647, 16.194], [3.485, 8.637, 19.453], [1.693, 9.097, 23.638], [9.603, 1.968, 16.187], [1.515, 4.92, 20.04], [3.445, 9.051, 21.683], [10.445, 2.553, 23.268], [1.64, 6.109, 18.363], [1.694, 5.217, 22.168], [1.693, 6.656, 23.692], [10.479, 4.694, 17.97], [1.045, 8.584, 10.217], [1.304, 0.571, 13.009], [2.017, 0.998, 18.433], [3.028, 7.551, 17.77], [3.517, 10.193, 18.131], [7.355, 2.648, 17.617], [8.142, 9.987, 15.61], [7.683, 2.495, 14.379], [4.013, 9.861, 15.022], [8.856, 5.766, 16.229], [5.307, 7.693, 19.089], [2.793, 7.978, 15.5], [9.259, 9.104, 13.438], [2.136, 1.528, 16.61], [0.974, 3.549, 16.167], [9.865, 9.82, 17.661], [4.95, 1.649, 16.769], [6.099, 8.928, 15.239], [6.16, 2.792, 12.545]]}, "structure_after_r2SCAN": {"cell_angstrom": [10.5, 10.5, 29.0], "elements": "O O Si O O O O O O O Si O O O Si Si O O Si Si O O Si Si O O Si O Si Si O Si Si Si Si Si O Si Si O Si O Si O O O O O Si O O O O O O Si O O O O O O O Si O O Si O O O O O Hf O O Hf O O O O O Hf Hf Hf O Hf O O O O Hf O O O Hf O O Hf Hf O O O O O O O Hf O O O Hf Hf Hf O O O O O O O O Hf O O O Hf Hf Hf O Hf O Hf O O Hf O O O O Hf Hf Hf O O Ca Nb Nb O O O O O O O O Ca Ca O Ca O O Ca Ca", "tags": "0101110100101101000010010111110001110000000001010000111101111101111110002112122122111122222122111122112112122111211221212211211212222112112212211111111111111111111", "positions_angstrom": [[8.918, 8.432, 8.486], [1.273, 9.232, 13.444], [9.775, 1.052, 7.253], [7.893, 10.183, 10.172], [9.619, 8.451, 11.1], [5.592, 0.768, 11.145], [4.837, 8.443, 8.084], [10.101, 7.766, 15.482], [6.283, 1.078, 8.7], [0.777, 1.049, 6.665], [6.348, 7.925, 12.038], [5.702, 6.305, 5.656], [0.764, 0.314, 11.058], [4.784, 6.536, 10.03], [7.134, 6.383, 6.528], [9.354, 1.941, 14.548], [3.78, 4.45, 5.401], [2.109, 9.531, 5.54], [1.842, 8.138, 6.382], [5.511, 2.351, 8.055], [7.205, 8.54, 13.224], [2.535, 3.349, 7.355], [4.111, 5.93, 6.052], [8.828, 3.416, 10.534], [6.579, 3.515, 7.832], [9.918, 0.789, 13.51], [0.498, 1.466, 9.974], [3.646, 5.054, 11.918], [9.176, 8.62, 16.557], [8.432, 8.646, 10.069], [4.159, 5.885, 7.676], [8.142, 3.76, 7.554], [2.794, 3.078, 8.924], [10.185, 4.511, 12.933], [2.18, 5.152, 11.215], [10.307, 6.121, 15.355], [8.94, 2.442, 6.953], [2.239, 0.499, 6.238], [9.228, 8.556, 6.896], [8.087, 7.658, 6.126], [5.133, 6.892, 8.519], [8.111, 5.044, 6.529], [3.501, 2.99, 6.09], [4.367, 2.756, 9.123], [4.866, 2.257, 6.58], [10.292, 2.729, 10.638], [2.849, 6.98, 5.733], [6.008, 4.277, 10.99], [3.508, 9.333, 8.414], [3.264, 0.193, 7.52], [6.653, 6.576, 8.07], [2.259, 8.384, 7.951], [7.135, 7.81, 10.583], [1.733, 6.614, 10.892], [1.127, 4.413, 12.23], [4.336, 10.191, 11.343], [0.204, 7.961, 6.438], [2.287, 4.281, 9.827], [7.712, 2.208, 10.737], [5.786, 6.467, 12.425], [5.003, 8.837, 11.818], [10.166, 3.329, 14.076], [8.663, 4.085, 9.065], [6.907, 0.902, 10.17], [3.471, 9.755, 9.965], [8.912, 4.343, 11.874], [5.09, 5.514, 11.295], [1.927, 1.782, 9.337], [10.023, 5.919, 13.724], [9.102, 10.183, 6.644], [2.8, 1.732, 5.308], [9.939, 0.973, 8.873], [10.684, 7.34, 23.197], [5.419, 9.673, 20.011], [8.901, 1.992, 19.599], [7.183, 2.092, 23.199], [3.435, 4.629, 17.584], [1.936, 3.386, 23.571], [3.684, 0.617, 21.81], [8.805, 7.209, 19.752], [10.682, 8.592, 21.613], [3.684, 2.091, 23.197], [5.334, 0.665, 18.603], [10.608, 8.312, 19.536], [10.671, 6.898, 18.058], [6.385, 2.556, 15.818], [8.934, 0.947, 23.624], [3.684, 5.868, 21.812], [7.185, 5.867, 21.811], [8.932, 8.636, 23.571], [8.934, 4.755, 22.099], [9.01, 9.773, 19.91], [10.684, 5.87, 21.808], [1.932, 0.945, 23.622], [3.768, 0.837, 15.093], [9.057, 4.514, 19.906], [1.764, 9.751, 19.813], [10.679, 3.222, 19.575], [3.684, 7.341, 23.199], [5.433, 0.945, 23.623], [3.364, 1.664, 19.114], [0.525, 1.491, 18.517], [10.683, 0.618, 21.811], [8.074, 7.702, 17.381], [3.263, 0.358, 12.302], [5.434, 6.195, 23.623], [8.93, 5.79, 18.174], [7.183, 8.591, 21.615], [10.683, 3.342, 21.617], [5.08, 2.08, 14.262], [7.244, 8.51, 19.432], [8.977, 0.778, 17.997], [7.185, 7.34, 23.198], [1.956, 7.197, 19.83], [1.321, 5.7, 15.737], [5.429, 3.386, 23.572], [8.93, 3.387, 23.573], [5.163, 6.934, 15.88], [7.184, 0.618, 21.812], [5.75, 2.206, 19.688], [8.936, 6.195, 23.624], [5.434, 10.005, 22.098], [7.145, -0.319, 18.173], [2.026, 1.651, 14.165], [3.683, 3.341, 21.614], [5.116, 5.733, 17.386], [7.335, 3.241, 19.388], [1.932, 10.006, 22.096], [6.961, 5.008, 18.42], [5.433, 4.756, 22.099], [5.433, 8.635, 23.572], [8.932, 10.006, 22.098], [7.183, 3.34, 21.616], [5.797, 4.29, 16.109], [3.719, 8.228, 19.4], [1.932, 8.636, 23.57], [9.764, 1.699, 16.09], [1.748, 4.471, 19.97], [3.684, 8.59, 21.614], [10.684, 2.091, 23.199], [1.883, 5.692, 18.329], [1.933, 4.756, 22.099], [1.932, 6.195, 23.624], [10.725, 4.29, 17.901], [1.191, 8.527, 10.468], [1.323, 0.442, 12.961], [2.232, 0.566, 18.368], [3.27, 7.142, 17.714], [3.747, 9.768, 18.055], [7.5, 2.238, 17.528], [8.401, 9.666, 15.626], [7.784, 2.264, 14.309], [4.145, 9.488, 14.893], [9.114, 5.43, 16.171], [5.544, 7.271, 19.046], [3.078, 7.545, 15.459], [9.368, 8.855, 13.468], [2.364, 1.11, 16.555], [1.204, 3.177, 16.073], [10.123, 9.452, 17.628], [5.137, 1.159, 16.633], [6.276, 8.729, 15.341], [6.218, 2.795, 12.536]]}, "run_times": ["melt and quench of 2 cells with the learned potential PET-MAD, 64 runs (163 atoms): 3,437 to 7,328 s each on 4 vCPUs (AMD EPYC).", "r²SCAN relaxation, 128 runs (163 atoms): 124 to 927 s each on 16 vCPUs (AMD EPYC, Intel Xeon).", "HSE06 single point, 4 runs (163 atoms): 582 to 1,084 s each on 16 vCPUs (AMD EPYC, Intel Xeon)."]}